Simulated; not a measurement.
{"formula": "KTlO2", "space_group": "R-3m", "property": "point defect", "of": {"defect": "Mg on Tl's site"}, "method": {"name": "HSE06 supercell at one k-point, with the atoms held where r²SCAN left them after a search in PBEsol, and corrected for its size", "program": "VASP 6.6.1, with our DFT code for the band gap and the permittivities, and pydefect 0.10.1 for the correction", "known_error": "Only two deep acceptors' levels were checked, which were 0.06 and 0.13 eV deeper than measured; it binds localised holes less deeply than our study in r²SCAN, by up to 2 eV in the widest gaps."}, "notes": ["Charges from +3 to −1 were calculated, in a supercell of 64 atoms whose images lie 10.0 Å apart. There, at one mean-value k-point, away from Γ, VASP relaxed 16 defect structures with PBEsol, and then, with r²SCAN, the best at each charge that the defect held. A relaxation stops, often at its first step in the second functional, once it is predicted to gain under 4 meV more in the first or 8 meV in the second, and that gain is counted. One that runs out of steps may have up to 50 meV left. The size correction (after Kumagai and Oba) uses a static permittivity of 7.9 to 15.1 by axis.", "The remaining notes are on the crystal's structure and ground state.", "The gap in r²SCAN is typically 20 to 30% too narrow, by our tests."], "caution": "Some of these results are doubtful; see the notes after them.", "values": {"stable_charges": null, "transition_levels": null}, "structure": {"cell": {"a": 3.449, "c": 18.302}, "sites": [["K", "3a", 0, 0, 0], ["Tl", "3b", 0, 0, 0.5], ["O", "6c", 0, 0, 0.232]], "relaxed_in": "r²SCAN", "starting_structure": "a calculated one from the Materials Project"}, "ground_state": {"method": "r²SCAN", "program": "our DFT code", "energy_above_hull_meV_per_atom": 0, "magnetic_order": "none"}, "notes_on_the_results": {"notes": ["VASP then ran HSE06 on six of the defect's structures and on the perfect cell, with the atoms held. Those are the states that were stable in r²SCAN or might become so, and the hybrid hasn't tested any other charge. The valence-band top is the perfect cell's highest level, moved by r²SCAN's step from its k-point to the true top, and the gap of 2.1 eV is HSE06's by our DFT code. These values leave out spin–orbit coupling, which narrows the ground state's gap by 0.05 eV.", "Its levels in HSE06 aren't settled, since not every run finished soundly.", "Counting from the valence-band top, the study from r²SCAN's energies, in the same gap, has (+2/+1) at 0.48 eV; (+1/0) unsettled at 0.50 eV; (0/−1) at 0.87 eV. That study's energy at a charge of 0 isn't plain r²SCAN's, whose self-interaction tends to spread a carrier. The trapped hole's energy is taken from its orbital, as calculated in the same structure without that carrier. Not all of that study's levels are settled.", "These further numbers aren't settled. By HSE06's own states, at +2, +1, 0 and −1, (+2/+1) lies 0.48 eV above the valence-band top, the metastable (0/−1) lies 0.82 eV above the valence-band top and (+1/−1) lies 0.84 eV above the valence-band top."]}, "run_times": {"this_property": ["Our DFT code, r²SCAN single point (4 atoms, 196 k-points): 5 s on 4 vCPUs (AMD EPYC).", "Our DFT code, HSE06 single point (4 atoms, 256 k-points): 10 s on 16 vCPUs (AMD EPYC).", "Our DFT code, r²SCAN single point with band energies (4 atoms, 432 k-points, bands at 4 k-points): 5 s on 4 vCPUs (AMD EPYC).", "Our DFT code, r²SCAN DFPT Γ-point phonons, permittivity and Born charges with their ground state (4 atoms, 432 k-points, further k-points of its own for the field's response): 13 s on 16 vCPUs (AMD EPYC).", "pydefect, finite-size charge corrections, 24 runs: 2 to 3 s each on 4 vCPUs, summing to 49 s.", "Its runs, timed or not, include those on the perfect crystal, and the semilocal search for the defect's structures."]}}